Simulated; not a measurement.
{"formula": "SrMg3SiN4", "space_group": "I4_1/a", "property": "band gap", "method": {"name": "HSE06, without phonons or spin–orbit coupling, but for the values that name the coupling", "program": "dft", "known_error": "In our tests on 150 semiconductors to which it gave 1 to 4 eV, HSE06 missed the measured gap by 0.3 eV on average, and was up to about 1 eV too narrow in ionic ones."}, "notes": ["HSE06's band edges were sought on its k-mesh, at points where the ground state's bands lie at or near their edges, and where its own levels pointed to a narrower gap. So a place that symmetry doesn't fix is usually taken from those bands, and is only rough.", "Coordinates of k are in the reciprocal axes of the conventional cell."], "structure": {"origin_choice": 2, "cell": {"a": 11.519, "c": 13.543}, "sites": [["Sr", "16f", 0.2393, 0.0113, 0.3248], ["Mg", "16f", 0.0032, 0.3898, 0.8204], ["Mg", "16f", 0.0213, 0.4104, 0.5604], ["Mg", "16f", 0.0264, 0.4044, 0.0621], ["Si", "16f", 0.0358, 0.427, 0.3064], ["N", "16f", 0.0436, 0.096, 0.4171], ["N", "16f", 0.0531, 0.0767, 0.2001], ["N", "16f", 0.0804, 0.0749, 0.6856], ["N", "16f", 0.0934, 0.086, 0.9485]], "relaxed_in": "r²SCAN", "starting_structure": "a measured one from the Crystallography Open Database"}, "values": {"band_gap_eV": 3.76, "gap_type": "indirect", "valence_top_at": "near k = (0, 0, 0.83)", "conduction_bottom_at": "Γ", "least_direct_gap_eV": 4.11, "least_direct_gap_at": "Γ", "band_gap_with_spin_orbit_eV": 3.76}, "measured": ["Measured: band gap 3.9 eV (approximate).", "Measured: optical gap 3.9 eV (tetragonal, UCr4C4-type)."], "ground_state": {"method": "r²SCAN", "program": "dft", "energy_above_hull_meV_per_atom": 0, "band_gap_eV": 3.16, "magnetic_order": "none"}, "notes_on_the_results": {"notes": ["Spin–orbit coupling doesn't change the gap in r²SCAN on this structure, and so is taken not to change HSE06's."]}, "run_times": {"this_property": ["HSE06 single point with band energies (72 atoms, 2×2×2 k-mesh, bands at 3 k-points): 61 s on 32 vCPUs (AMD EPYC).", "r²SCAN+SOC single point with band energies (72 atoms, 16 k-points, with a search for the band edges over many further k-points): 93 s on 16 vCPUs (AMD EPYC).", "Together these used 57 vCPU-minutes.", "Of these, the runs added for a study of the band edges with spin–orbit coupling (methods run: r²SCAN+SOC) used 25 vCPU-minutes.", "A calculation may also rest on runs that weren't added for it."]}}